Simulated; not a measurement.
{"formula": "NaAgFeF6", "space_group": "P4_2nm", "property": "orbital make-up of the electronic states", "method": {"name": "r²SCAN+U (U = 2.5 eV on Fe), with Löwdin's projections of the states", "program": "our DFT code", "known_error": "In our tests on eleven compounds of Cr to Ni, VASP's U, which acts on other orbitals than our DFT code's, gave the d states 1 to 9 points more of the valence edge, in one made the lowest empty state another band's, and moved the d states' centre up by up to 0.4 eV and the anion's p down by up to 0.6 in the five where those were compared, while another choice of orbitals often changes a share by 10 to 60% of itself."}, "notes": ["Our DFT code projects the states on free atoms' orbitals, made orthogonal by Löwdin's method, and our own script averages over energy, so counts and shares are approximate.", "A shell's centre is the mean energy of the middle 80% of its filled states, over all its element's atoms, and its marks are the means around their 10% and 90% points. Its count includes its share of the bonds, so a formally empty shell has one too.", "What a shell has below the lowest energy that is counted, as in the 2s bands of N, O and F, is left out, so its count can be short.", "Energies are from the valence-band top, and states are counted down to −12 eV. A shell may have gaps between its marks, so its centre is a mean and needn't be a level. Weight in a distant band can pull a mark far out, and the centre too.", "The U lowers the filled states of the shell that it acts on and raises the empty ones, so these figures depend on its size.", "The shares of the highest filled and the lowest empty state are means over any states that are degenerate with them. Those within 0.3 eV can differ, since a flatter band nearby can outweigh that state.", "The rest of the states lies in shells that aren't named, such as most elements' outer s, or in no orbital, as between the atoms. Most metals' empty p shells aren't projected on, so their neighbours' counts and shares take in part of that weight.", "The remaining notes are on the crystal's structure and ground state.", "r²SCAN+U can choose the wrong magnetic order, or give one to a crystal that really has none."], "caution": "The crystal's structure or ground state is in some doubt; see the notes after the results.", "structure": {"cell": {"a": 4.875, "c": 10.086}, "sites": [["Na", "2a", 0, 0, 0], ["Ag", "2a", 0, 0, 0.329], ["Fe", "2a", 0, 0, 0.6636], ["F", "4c", 0.1855, 0.1855, 0.5221], ["F", "4c", 0.1955, 0.1955, 0.8114], ["F", "4c", 0.2244, 0.2244, 0.1671]], "relaxed_in": "r²SCAN+U (U = 2.5 eV on Fe)", "starting_structure": "a calculated one from the Alexandria database"}, "values": {"filled_shells": {"Ag 4d": {"electrons_per_atom": 9.3, "centre_eV": -2.41, "lower_mark_eV": -4.7, "upper_mark_eV": -0.6}, "Fe 3d": {"electrons_per_atom": 5.5, "centre_eV": -6.01, "lower_mark_eV": -7.2, "upper_mark_eV": -2.1}, "F 2p": {"electrons_per_atom": 5.7, "centre_eV": -3.18, "lower_mark_eV": -5.1, "upper_mark_eV": -1.5}}, "shares_within_0.3_eV_of_the_valence_band_top_percent": {"Ag 4d": 53, "F 2p": 42, "Fe 3d": 3, "the rest": 2}, "shares_within_0.3_eV_of_the_conduction_band_bottom_percent": {"Ag 4d": 62, "F 2p": 33, "Fe 3d": 1, "the rest": 3}, "shares_of_the_highest_filled_state_percent": {"Ag 4d": 47, "F 2p": 45, "Fe 3d": 6, "the rest": 1}, "shares_of_the_lowest_empty_state_percent": {"Ag 4d": 67, "F 2p": 28, "the rest": 5}, "other_spins_edge_below_the_valence_band_top_eV": 0.5, "other_spins_edge_above_the_conduction_band_bottom_eV": 2.43, "top_and_bottom_have_opposite_spins": false}, "ground_state": {"method": "r²SCAN+U", "program": "our DFT code", "energy_above_hull_meV_per_atom": 29, "magnetic_order": "ferrimagnetic"}, "notes_on_the_results": {"notes": ["The remaining notes are on the crystal's structure and ground state.", "The electrons with a U may settle in several states, and this is the lowest that a search found in this cell.", "The crystal has moments on Ag, which has no U, and in our tests on such compounds the gap in r²SCAN+U was typically a third of HSE06's."]}, "run_times": {"this_property": ["Our DFT code, r²SCAN+U single point with density of states (18 atoms, 108 k-points, 864-point k-mesh for the density of states, spin-polarised): 1.9 min on 16 vCPUs (Intel Xeon)."]}}